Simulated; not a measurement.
{"formula": "Co2Rh2Ir3", "space_group": "C2/m", "property": "magnetic ground state among collinear orders", "method": {"name": "r²SCAN", "program": "dft", "known_error": "On metals of V to Ni other than oxides and halides in our tests, it told rightly whether a magnet has a net moment or is an antiferromagnet in 82 of 96, made strong magnets' net moments 14% too large on average, and gave moments to 13 of 22 that have no magnetic order. Its competing phases and elements may have used any of our builds. Put on one zero, their energies agreed within 0.13 meV per atom in nine of ten, but about one magnetic run in fifty ended in another state."}, "notes": ["The moments are spins alone, and a site's is that within a sphere whose radius is about 0.4 of its atom's shortest bond.", "The values with spin–orbit coupling rest on a further run, with no atom moved and the spins started along c. All the others leave it out.", "r²SCAN puts the magnetic metals Cr, Fe and Co too low in energy beside many of their compounds, so one that has been made can seem unstable, most of all where that element is among its competing phases.", "Plain r²SCAN's moments in the antiferromagnetic metals that we tested were about right where the measured ones are large, but 1 to 2 μB too high where those are about 2 μB or less. Plain r²SCAN also gives moments, small or large, to many metals that have no magnetic order."], "caution": "Some of these results are doubtful; see the notes after them.", "values": {"magnetic_order": "antiferromagnetic", "kind_of_order_is_decided_in_this_method": true, "net_moment_μB_per_formula_unit": 0.0, "site_moments_μB": {"Co": [1.93, -1.93], "Rh": [0.05, -0.05]}, "with_spin_orbit": {"sizes_of_spin_moments_μB": {"Co": 1.91}}, "without_it_on_the_same_k_points": {"sizes_of_spin_moments_μB": {"Co": 1.93}}, "list_of_orders": [{"order": "the ground state's order (spins opposed in none of the Co–Co pairs at 2.68 Å, none at 3.72 Å, all at 4.56 Å, none at 4.58 Å and none at 4.60 Å)", "energy_meV_per_magnetic_atom": -30}, {"order": "spins opposed in none of the Co–Co pairs at 2.68 Å, none at 3.72 Å, all at 4.56 Å, none at 4.58 Å and all at 4.60 Å", "energy_meV_per_magnetic_atom": -8.8}, {"order": "parallel spins", "energy_meV_per_magnetic_atom": 0}, {"order": "spins opposed in none of the Co–Co pairs at 2.68 Å, all at 3.72 Å, all at 4.56 Å, all at 4.58 Å and 2/3 at 4.60 Å", "energy_meV_per_magnetic_atom": 6.5}, {"order": "spins opposed in all of the Co–Co pairs at 2.68 Å, none at 3.72 Å, none at 4.56 Å, all at 4.58 Å and half at 4.60 Å", "energy_meV_per_magnetic_atom": 79}]}, "structure": {"cell": {"a": 8.801, "b": 2.677, "c": 7.892, "beta": 95.69}, "sites": [["Co", "4i", 0.4309, 0, 0.716], ["Rh", "4i", 0.2855, 0, 0.1456], ["Ir", "2a", 0, 0, 0], ["Ir", "4i", 0.1411, 0, 0.5665]], "relaxed_in": "r²SCAN", "starting_structure": "a calculated one from the Alexandria database"}, "ground_state": {"method": "r²SCAN", "program": "dft", "energy_above_hull_meV_per_atom": 49}, "notes_on_the_results": {"notes": ["By their coarse meshes of k-points, the list's energies can be several meV off.", "Spins are parallel out to 3.73 Å, and opposed in all of the Co–Co pairs at 4.53 Å and in none at 4.60 Å. The spins form (001) layers 3.4 to 4.5 Å apart, two up and two down.", "This is the lowest state found from 14 collinear starts. The list's distances and energies, per Co, are from rougher runs with fewer k-points, on the structure relaxed from parallel spins. With the two compared states relaxed and with the full k-points, this state lies 33 meV per Co below parallel spins. The list leaves out further states, from +11.9 up."]}}